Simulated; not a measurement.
{"formula": "CaAlSiO4F", "space_group": "C2/c", "property": "point defect", "of": {"defect": "Cl on O's site", "site": ["O", "8f", 0.196, 0.4345, 0.9075]}, "method": {"name": "HSE06 supercell at one k-point, with the atoms held where r²SCAN left them after a search in PBEsol, and corrected for its size", "program": "VASP 6.6.1, with our DFT code for the band gap and the permittivities, and pydefect 0.10.1 for the correction", "known_error": "Twenty donors' levels were 0.13 eV from measured ones on average, but the eight deeper than 0.1 eV were 0.3 off and the worst 1.2."}, "notes": ["Charges from +1 to −1 were calculated, in a supercell of 80 atoms whose images lie 9.8 Å apart. There, at one mean-value k-point, away from Γ, VASP relaxed eleven defect structures with PBEsol, and then, with r²SCAN, the best at each charge that the defect held. A relaxation stops, often at its first step in the second functional, once it is predicted to gain under 4 meV more in the first or 8 meV in the second, and that gain is counted. One that runs out of steps may have up to 50 meV left. The size correction (after Kumagai and Oba) uses a static permittivity of 7.2 to 12.4 by axis. Of two sites it is on the one that is lowest at a charge of +1, by 0.39 eV in PBEsol. Its other charges were started only there, and on another site its levels may differ.", "Only the nearest neighbours are listed, so longer bonds may be left out.", "The remaining notes are on the crystal's structure and ground state.", "The gap in r²SCAN is typically 20 to 30% too narrow, by our tests."], "caution": "Some of these results are doubtful; see the notes after them.", "values": {"host_band_gap_eV": 7.27, "stable_charges": [1, -1], "transition_levels": [{"charges": "+1/-1", "above_valence_band_eV": 5.66, "below_conduction_band_eV": 1.6}]}, "structure": {"cell": {"a": 6.445, "b": 8.503, "c": 6.923, "beta": 114.81}, "sites": [["Ca", "4e", 0, 0.3356, 0.25], ["Al", "4a", 0, 0, 0], ["Si", "4e", 0, 0.6855, 0.25], ["O", "8f", 0.0981, 0.2054, 0.6113], ["O", "8f", 0.196, 0.4345, 0.9075], ["F", "4e", 0, 0.0676, 0.25]], "relaxed_in": "r²SCAN", "starting_structure": "a measured one from the Crystallography Open Database"}, "ground_state": {"method": "r²SCAN", "program": "our DFT code", "energy_above_hull_meV_per_atom": 0, "magnetic_order": "none"}, "notes_on_the_results": {"notes": ["VASP then ran HSE06 on three of the defect's structures and on the perfect cell, with the atoms held. Those are the states that were stable in r²SCAN or might become so, and the hybrid hasn't tested any other charge. The valence-band top is the perfect cell's highest level, moved by r²SCAN's step from its k-point to the true top, and the gap of 7.3 eV is HSE06's by our DFT code.", "As the Fermi level rises through the gap, the defect's charge goes from +1 to −1. (+1/−1) lies 5.66 eV above the valence-band top and 1.60 eV below the conduction-band bottom. It takes more than one electron at once (negative U), and there the charge 0 lies 0.54 eV higher.", "Counting from the valence-band top, the study from r²SCAN's energies, in the same gap, has (+1/0) at 5.29 eV; (0/−1) unsettled at 6.09 eV. That study's energy at a charge of 0 isn't plain r²SCAN's, whose self-interaction tends to spread a carrier. The trapped electron's energy is taken from its orbital, as calculated in the same structure without that carrier. Not all of that study's levels are settled.", "At a charge of +1, it has 1 Si at 2.19 Å, 1 Al at 2.42 Å, 2 Ca at 2.59 to 2.91 Å and 1 F at 2.66 Å, where O had 1 Si at 1.63 Å, 1 Al at 1.87 Å, 1 Ca at 2.33 Å and 1 F at 2.62 Å, and lies 0.5 Å off the site. At a charge of −1, it has 1 Al at 2.28 Å, 2 Ca at 2.54 to 2.78 Å, 1 F at 2.68 Å and 2 O at 2.75 Å, where O had 1 Si at 1.63 Å, 1 Al at 1.87 Å, 1 Ca at 2.33 Å, 2 O at 2.55 to 2.66 Å and 1 F at 2.62 Å (of which 1 Si is now 2.85 Å away), and lies 0.4 Å off the site, and one Si atom has moved 1.1 Å away from the defect's site.", "With self-interaction taken out, the study in r²SCAN traps an electron 1.98 eV from the conduction-band bottom, at a charge of 0. Methods can differ by half an eV or more on such a carrier, even on one structure.", "HSE06 often makes so wide a gap too narrow, by a few tenths of an eV or, in the widest, by over 2 eV, so levels may lie further from one edge or both than is given, and one just inside the true gap may be missed."]}, "run_times": {"this_property": ["Our DFT code, r²SCAN single point (16 atoms, 63 k-points): 8 s on 4 vCPUs (AMD EPYC).", "Our DFT code, HSE06 single point (16 atoms, 30 k-points): 19 s on 16 vCPUs (AMD EPYC).", "Our DFT code, r²SCAN single point with band energies (16 atoms, 135 k-points, bands at 4 k-points): 17 s on 4 vCPUs (AMD EPYC).", "Our DFT code, r²SCAN DFPT Γ-point phonons, permittivity and Born charges with their ground state (16 atoms, 63 k-points, further k-points of its own for the field's response): 32 s on 16 vCPUs (AMD EPYC).", "pydefect, finite-size charge corrections, 15 runs: 1 to 3 s each on 4 vCPUs, summing to 35 s.", "Its runs, timed or not, include those on the perfect crystal, and the semilocal search for the defect's structures."]}}